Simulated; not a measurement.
{"formula": "Sr3TiVO7", "space_group": "I4mm", "property": "band gap and magnetic moments under pressure", "method": {"name": "r²SCAN+U (U = 1.4 eV on Ti and 1 eV on V), from cells of slightly less and more volume with the shape and atoms relaxed, at 0 K", "program": "dft", "known_error": "In our tests of r²SCAN on nine mostly stiff crystals without moments, the gap's dE/d ln V was on average 1.0 eV from the measured one and its dE/dP 7 meV per GPa, though a soft crystal's error per GPa can be many times that, and those tests say nothing of a magnet's slopes."}, "notes": ["The remaining notes are on the crystal's structure and ground state.", "r²SCAN+U can choose the wrong magnetic order, or give one to a crystal that really has none.", "A U can give moments to a compound with one d electron that really has none, as it does the metal SrVO₃, and VO₂, whose ions really pair."], "caution": "The crystal's structure or ground state is in some doubt; see the notes after the results.", "structure": {"cell": {"a": 3.911, "c": 20.034}, "sites": [["Sr", "2a", 0, 0, 0], ["Sr", "2a", 0, 0, 0.1766], ["Sr", "2a", 0, 0, 0.365], ["Ti", "2a", 0, 0, 0.7778], ["V", "2a", 0, 0, 0.5828], ["O", "2a", 0, 0, 0.4893], ["O", "2a", 0, 0, 0.6779], ["O", "2a", 0, 0, 0.8747], ["O", "4b", 0, 0.5, 0.0844], ["O", "4b", 0, 0.5, 0.276]], "relaxed_in": "r²SCAN+U (U = 1.4 eV on Ti and 1 eV on V)", "starting_structure": "a calculated one, made by putting other elements into a structure from the Materials Project or the Crystallography Open Database and relaxing it with the learned potential PET-OMat"}, "values": {"gap_slope_with_pressure_meV_per_GPa": -15.5, "gap_slope_with_log_volume_eV": 2.33, "least_direct_gap_slope_with_log_volume_eV": 2.38, "log_moment_slope_with_log_volume": 0.55, "hydrostatic_bulk_modulus_GPa": 150}, "ground_state": {"method": "r²SCAN+U", "program": "dft", "energy_above_hull_meV_per_atom": 4, "band_gap_eV": 0.7, "magnetic_order": "antiferromagnetic", "kind_of_order_is_decided_in_this_method": false}, "notes_on_the_results": {"notes": ["With 2% less and more volume (steps of 0.02 in ln V), and the shape and atoms relaxed, in the same magnetic order, the pressure changes by +3.16 and −2.85 GPa, which is a bulk modulus of 150 GPa. Each 1% of volume changes a by 0.34% and c by 0.33%.", "The r²SCAN+U gap changes by −48 meV when squeezed and by +45 meV when stretched, so dE/d ln V is 2.33 eV and dE/dP is −15.5 meV per GPa.", "The least direct gap changes by −47 meV when squeezed and by +48 meV when stretched, so its dE/d ln V is 2.38 eV and its dE/dP is −15.9 meV per GPa.", "The integral of the spin density's size, which is 0.09 μB per atom, changes by −1.10% when squeezed and by +1.12% when stretched, so d ln m/d ln V is 0.55.", "The remaining notes are on the crystal's structure and ground state.", "The magnetic order is undecided, since a last start reached a state below the one that is given, and no other orders were tried there.", "Relaxed from bonds that are long and short in turn from ion to ion, which the starting structure's symmetry forbids, the crystal reaches a state with parallel spins that lies 23 meV per V below the state that is given, with a gap of about 0.6 eV. That shifts atoms by up to 0.06 Å, and the gain includes any tilts or other moves that come with it. So it would distort, and the values are the undistorted crystal's."]}, "run_times": {"this_property": ["r²SCAN+U relaxation in a fixed cell, 6 runs (24 atoms, 128 k-points, spin-polarised): from 58 s (2 steps) to 4.6 min (5 steps) on 16 vCPUs (AMD EPYC), summing to 13 min.", "r²SCAN+U single point with band energies, 3 runs (24 atoms, 128 k-points, bands at 28 k-points, spin-polarised): 46 to 53 s each on 16 vCPUs (AMD EPYC), summing to 2.4 min.", "Together these used 4.1 vCPU-hours."]}}